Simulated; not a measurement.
{"formula": "C10H14N2O5", "space_group": "P1", "property": "orbital make-up of the electronic states", "method": {"name": "r²SCAN+rVV10, with Löwdin's projections of the states", "program": "our DFT code", "known_error": "In our tests on 61 crystals, our DFT code and VASP agreed within 0.05 eV on a centre and 1 point on a share nine times in ten, but another choice of orbitals often changes a share by 10 to 60% of itself, and typically moves a centre by 0.1 eV, or by 0.3 for an early metal's d and 0.7 for a metal's p."}, "notes": ["Our DFT code projects the states on free atoms' orbitals, made orthogonal by Löwdin's method, and our own script averages over energy, so counts and shares are approximate.", "A shell's centre is the mean energy of the middle 80% of its filled states, over all its element's atoms, and its marks are the means around their 10% and 90% points. Its count includes its share of the bonds, so a formally empty shell has one too.", "Energies are from the valence-band top, and states are counted down to −12 eV. A shell may have gaps between its marks, so its centre is a mean and needn't be a level. Weight in a distant band can pull a mark far out, and the centre too.", "The shares of the highest filled and the lowest empty state are means over any states that are degenerate with them. Those within 0.3 eV can differ, since a flatter band nearby can outweigh that state.", "The rest of the states lies in shells that aren't named, such as most elements' outer s, or in no orbital, as between the atoms.", "The remaining notes are on the crystal's structure and ground state.", "In a crystal of molecules, the gap in r²SCAN+rVV10 was typically 35 to 45% narrower than by G₀W₀ in our tests."], "caution": "Some of these results are doubtful; see the notes after them.", "structure": {"cell": {"a": 5.708, "b": 9.643, "c": 10.397, "alpha": 107, "beta": 100.12, "gamma": 99.74}, "sites": [["C", "1a", 0, 0, 0], ["C", "1a", 0.0013, 0.1338, 0.227], ["C", "1a", 0.0313, 0.9668, 0.7621], ["C", "1a", 0.0809, 0.474, 0.1052], ["C", "1a", 0.1872, 0.0897, 0.3198], ["C", "1a", 0.1998, 0.5959, 0.8623], ["C", "1a", 0.2131, 0.6376, 0.1838], ["C", "1a", 0.2303, 0.4197, 0.0002], ["C", "1a", 0.2731, 0.7494, 0.4364], ["C", "1a", 0.3502, 0.563, 0.98], ["C", "1a", 0.5052, 0.2349, 0.7224], ["C", "1a", 0.5263, 0.588, 0.3491], ["C", "1a", 0.5717, 0.6807, 0.5941], ["C", "1a", 0.6418, 0.5923, 0.476], ["C", "1a", 0.6799, 0.1379, 0.7352], ["C", "1a", 0.7535, 0.1071, 0.8531], ["C", "1a", 0.7537, 0.0215, 0.1693], ["C", "1a", 0.7787, 0.075, 0.6191], ["C", "1a", 0.7932, 0.9113, 0.041], ["C", "1a", 0.8351, 0.5099, 0.4991], ["H", "1a", 0.0713, 0.4078, 0.1737], ["H", "1a", 0.0873, 0.7111, 0.1951], ["H", "1a", 0.1115, 0.3414, 0.9025], ["H", "1a", 0.1165, 0.0824, 0.4093], ["H", "1a", 0.1527, 0.9468, 0.9904], ["H", "1a", 0.214, 0.9794, 0.2657], ["H", "1a", 0.2047, 0.5121, 0.7651], ["H", "1a", 0.2844, 0.7055, 0.8604], ["H", "1a", 0.3343, 0.8168, 0.6466], ["H", "1a", 0.3409, 0.2743, 0.0775], ["H", "1a", 0.3589, 0.1825, 0.6282], ["H", "1a", 0.4269, 0.2587, 0.8125], ["H", "1a", 0.5263, 0.1711, 0.425], ["H", "1a", 0.5323, 0.5588, 0.9616], ["H", "1a", 0.5201, 0.1448, 0.2097], ["H", "1a", 0.5665, 0.5226, 0.2548], ["H", "1a", 0.5996, 0.3415, 0.7178], ["H", "1a", 0.6265, 0.8686, 0.9586], ["H", "1a", 0.6827, 0.1471, 0.9441], ["H", "1a", 0.7059, 0.9681, 0.2437], ["H", "1a", 0.7725, 0.4216, 0.5399], ["H", "1a", 0.8492, 0.8164, 0.0627], ["H", "1a", 0.8845, 0.4591, 0.4024], ["H", "1a", 0.8681, 0.6263, 0.8117], ["H", "1a", 0.8953, 0.4674, 0.0519], ["H", "1a", 0.9985, 0.5849, 0.5747], ["H", "1a", 0.9816, 0.2451, 0.2817], ["H", "1a", 1.0093, 0.936, 0.5578], ["O", "1a", 0.0815, 0.143, 0.1051], ["O", "1a", 0.1082, 0.8151, 0.4217], ["O", "1a", 0.1912, 0.8972, 0.7737], ["O", "1a", 0.3841, 0.6791, 0.1111], ["O", "1a", 0.4114, 0.1998, 0.3609], ["O", "1a", 0.4191, 0.3561, 0.051], ["O", "1a", 0.5688, 0.0911, 0.1265], ["O", "1a", 0.6555, 0.694, 0.7162], ["O", "1a", 0.726, 0.0899, 0.5039], ["O", "1a", 0.9574, 0.5893, 0.8786], ["N", "1a", 0.346, 0.6621, 0.3273], ["N", "1a", 0.396, 0.757, 0.5646], ["N", "1a", 0.9261, 0.0264, 0.8685], ["N", "1a", 0.9445, 0.9901, 0.6408]], "relaxed_in": "r²SCAN+rVV10", "starting_structure": "a measured one from the Crystallography Open Database"}, "values": {"filled_shells": {"C 2p": {"electrons_per_atom": 2.6, "centre_eV": -5.28, "lower_mark_eV": -9.4, "upper_mark_eV": -1.8}, "H 1s": {"electrons_per_atom": 0.6, "centre_eV": -5.44, "lower_mark_eV": -9.9, "upper_mark_eV": -1.8}, "O 2p": {"electrons_per_atom": 4.7, "centre_eV": -3.38, "lower_mark_eV": -7.7, "upper_mark_eV": -0.6}, "N 2p": {"electrons_per_atom": 3.5, "centre_eV": -5.89, "lower_mark_eV": -11.1, "upper_mark_eV": -1.1}}, "shares_within_0.3_eV_of_the_valence_band_top_percent": {"C 2p": 43, "O 2p": 32, "N 2p": 18, "H 1s": 6, "the rest": 2}, "shares_within_0.3_eV_of_the_conduction_band_bottom_percent": {"C 2p": 67, "O 2p": 13, "N 2p": 13, "H 1s": 1, "the rest": 6}, "shares_of_the_highest_filled_state_percent": {"C 2p": 45, "O 2p": 30, "N 2p": 19, "H 1s": 5, "the rest": 1}, "shares_of_the_lowest_empty_state_percent": {"C 2p": 67, "O 2p": 13, "N 2p": 12, "H 1s": 1, "the rest": 6}}, "ground_state": {"method": "r²SCAN+rVV10", "program": "our DFT code", "energy_above_hull_meV_per_atom": 185, "magnetic_order": "none"}, "notes_on_the_results": {"notes": ["What a shell has below the lowest energy that is counted, as in the 2s bands of N, O and F, is left out, so its count can be short. That limit may run through a band here, so the marks and centres of N 2p may depend on it.", "The remaining notes are on the crystal's structure and ground state.", "Its volume ends 6% smaller than in the measured structure from which it began. The calculation leaves out thermal and zero-point expansion."]}, "run_times": {"this_property": ["Our DFT code, r²SCAN+rVV10 single point with density of states (62 atoms, 45 k-points, 420-point k-mesh for the density of states): 4.1 min on 16 vCPUs (AMD EPYC)."]}}